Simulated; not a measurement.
{"formula": "MgZrRhAl", "space_group": "F-43m", "property": "refractive index and optical absorption", "method": {"name": "r²SCAN by independent particles, moved to HSE06's gap, without excitons, local fields, phonons or spin–orbit coupling", "program": "dft", "known_error": "In our tests on 54 crystals with direct gaps over 1.2 eV, it missed the refractive index measured below the gap by 3% on average, while Abbe numbers were about a quarter too high, and absorption near the edge was often only half the measured."}, "notes": ["The onsets share the error of HSE06's gap. In our tests on 13 compounds of Ru, Rh or Os without moments, to which it gave under 2.3 eV, HSE06's gap was always wider than the measured one, by 0.35 eV on average.", "The remaining notes are on the crystal's structure and ground state.", "In an intermetallic compound, boride, carbide or silicide of a transition metal, the gap in r²SCAN can be too wide as well as too narrow."], "caution": "Some of these results are doubtful; see the notes after them.", "structure": {"cell": {"a": 6.43}, "sites": [["Mg", "4a", 0, 0, 0], ["Zr", "4c", 0.25, 0.25, 0.25], ["Rh", "4b", 0.5, 0.5, 0.5], ["Al", "4d", 0.75, 0.75, 0.75]], "relaxed_in": "r²SCAN", "starting_structure": "a calculated one from the Open Quantum Materials Database"}, "values": {"refractive_index_at_long_wavelengths": 4.38, "electronic_permittivity": 19.2, "refractive_index_at_589_nm": 5.87, "abbe_number": null, "onset_of_direct_absorption_at_1_per_μm_eV": 1.62, "onset_above_band_gap_eV": 0.7, "onset_of_direct_absorption_at_10_per_μm_eV": 1.7, "direct_absorption_at_589_nm_per_μm": 36, "efficiency_of_an_ideal_solar_cell_0.5_μm_thick_by_direct_absorption_percent": 14.0}, "ground_state": {"method": "r²SCAN", "program": "dft", "energy_above_hull_meV_per_atom": 53, "magnetic_order": "none"}, "notes_on_the_results": {"notes": ["Every transition is moved up by 0.27 eV, which makes the least direct gap 1.62 eV, as in HSE06. The band gap in HSE06 is 0.92 eV, and without phonons nothing is absorbed between the two.", "The transition across r²SCAN's least direct gap, at X, is allowed: its Kane energy 2|p|²/m is 1.16 eV, as a mean over polarisations. That is summed over the 2 transitions within about 0.03 eV of the lowest.", "Up to 9 eV, the mean ε₂, smoothed by 0.1 eV, has peaks of 38 at 2.8 eV and 21 at 4.7 eV.", "Light of 589 nm lies above the direct gap, so the index there is the real part of a complex one, which we haven't tested and which can change fast with the wavelength. The index doesn't rise from 656 nm to 486, where it is 5.91 and 5.46, so it has no Abbe number.", "Sunlight (AM1.5G) offers 52.0 mA/cm² above the band gap of 0.92 eV, of which a film 500 nm thick on a mirror, with no reflection at its front, absorbs 24.7 by direct transitions. With only the radiative loss of a perfect absorber with that gap, a film's efficiency would be 14.0%. With so indirect a gap a real film also absorbs with a phonon's help, as silicon does, and could be far more efficient."]}, "run_times": {"this_property": ["HSE06 single point with band energies (4 atoms, 6×6×6 k-mesh, bands at 1 k-point): 8 s on 16 vCPUs (AMD EPYC).", "r²SCAN single point with independent-particle optics (4 atoms, 8×8×8 k-mesh, 46 bands, k·p interpolation between the k-points): 18 s on 4 vCPUs (AMD EPYC).", "r²SCAN single point with independent-particle optics (4 atoms, 8×8×8 k-mesh, 1 k-point for the optics, 17 empty bands): 7 s on 4 vCPUs (AMD EPYC).", "Together these used 3.8 vCPU-minutes."]}}